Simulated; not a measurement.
{"formula": "CuI", "space_group": "F-43m", "property": "the gap and the moments in a hybrid functional", "method": {"name": "a hybrid functional, starting from the crystal as relaxed in r²SCAN+rVV10", "program": "dft", "settings": {"hybrid": "B3LYP"}, "run_in": "B3LYP", "as_run": ["The DFT code calculated the crystal as relaxed in r²SCAN+rVV10, with no atom moved, in B3LYP, which has 20% exact exchange at every range, with parameters fitted to molecules."], "in_general": "Bands and any moments are made self-consistent in the hybrid from the ground state's magnetic order, with atoms held and without spin–orbit coupling. The less a crystal screens, the more exact exchange it needs. In our tests against 125 nonmagnetic solids' measured gaps, HSE06 was mostly nearer where PBE0 gave under 5 eV, which averaged 0.5 too wide. PBE0 was nearer above. Beyond 6.5 eV both fell short. The DFT code gives the levels and the moments, and our own scripts find the band edges among them.", "caveats": ["Spin–orbit coupling, which is left out, may narrow this gap. In our tests on 207 iodides, pooled over methods from PBE and r²SCAN to hybrids and G₀W₀, it took 0.2 eV off the gap in the median, and up to 0.5."]}, "notes": ["The DFT code calculated the crystal as relaxed in r²SCAN+rVV10, with no atom moved, in B3LYP, which has 20% exact exchange at every range, with parameters fitted to molecules."], "structure": {"cell": {"a": 5.981}, "sites": [["Cu", "4a", 0, 0, 0], ["I", "4c", 0.25, 0.25, 0.25]], "relaxed_in": "r²SCAN+rVV10", "starting_structure": "a measured one from the Crystallography Open Database"}, "values": {"band_gap_by_B3LYP_in_eV": 3.01}, "notes_on_the_results": {"notes": ["Band gap (B3LYP): 3.01 eV, direct, at Γ. Spin–orbit coupling, which is left out, may narrow this gap. In our tests on 207 iodides, pooled over methods from PBE and r²SCAN to hybrids and G₀W₀, it took 0.2 eV off the gap in the median, and up to 0.5. r²SCAN+rVV10's own gap is 1.67 eV, and direct."]}, "run_times": {"this_calculation": ["B3LYP single point with band energies (2 atoms, 6×6×6 k-mesh, bands at 1 k-point): 12 s on 16 vCPUs (Intel Xeon)."]}}